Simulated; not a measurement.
{"formula": "Zn3V2O8", "space_group": "Cmce", "property": "dielectric response", "method": {"name": "r²SCAN perturbation theory, at 0 K", "program": "dft", "known_error": "In our tests against measurements, in r²SCAN, electronic permittivities under 5, in transition metals' compounds, were typically 10% off (4 crystals), and static ones under 20 were 4% off (85, mostly measured at room temperature)."}, "notes": ["The indices and the reflectance, at normal incidence, hold well below the gap and above the vibrations, and the polarisability is by Clausius and Mossotti's relation. A single permittivity is a mean over directions, and the single index and the reflectance follow from the mean electronic permittivity. The principal indices are listed lowest first, and the birefringence is their spread.", "Tensors have x along a and y in the plane of a and b, and a Born tensor is that of the atom at its site's listed position, with a row for each direction of the field. An element's sites are numbered in the structure's order.", "The listed frequencies are harmonic, at Γ and transverse, with each degenerate set given once. Stability away from Γ wasn't calculated.", "The remaining notes are on the crystal's structure and ground state.", "In our tests on thirteen oxides of pentavalent V, the gap in r²SCAN was from 13% narrower than the measured one to 30% wider, and more often wider."], "structure": {"cell": {"a": 6.052, "b": 11.54, "c": 8.243}, "sites": [["Zn", "4a", 0, 0, 0], ["Zn", "8e", 0.25, 0.1361, 0.25], ["V", "8f", 0, 0.1223, 0.6202], ["O", "8f", 0, 0.0005, 0.7547], ["O", "8f", 0, 0.2501, 0.2277], ["O", "16g", 0.2284, 0.1183, 0.5011]], "relaxed_in": "r²SCAN", "starting_structure": "a calculated one from the Materials Project"}, "values": {"static_permittivity": 13.1, "electronic_permittivity": 4.59, "ionic_permittivity": 8.53, "refractive_index": 2.14, "principal_refractive_indices": [2.118, 2.152, 2.154], "birefringence": 0.037, "reflectance_below_the_gap": 0.132, "electronic_polarisability_Å3_per_formula_unit": 18.7, "static_permittivity_tensor": [[13.6, 0, 0], [0, 13.8, 0], [0, 0, 12.0]], "electronic_permittivity_tensor": [[4.48, 0, 0], [0, 4.64, 0], [0, 0, 4.63]], "born_charges_e": [{"site": "Zn1", "mean": 2.76, "tensor": [[3.47, 0, 0], [0, 2.06, -0.4], [0, -0.69, 2.75]]}, {"site": "Zn2", "mean": 2.69, "tensor": [[2.3, 0, -0.69], [0, 3.08, 0], [0.04, 0, 2.69]]}, {"site": "V", "mean": 3.85, "tensor": [[3.61, 0, 0], [0, 4.0, 0.12], [0, -0.18, 3.93]]}, {"site": "O1", "mean": -2.21, "tensor": [[-1.33, 0, 0], [0, -2.86, 1.21], [0, 1.53, -2.45]]}, {"site": "O2", "mean": -1.99, "tensor": [[-1.23, 0, 0], [0, -3.29, 1.14], [0, 1.25, -1.46]]}, {"site": "O3", "mean": -1.86, "tensor": [[-2.54, 0.21, 1.25], [0.28, -0.99, 0], [1.18, -0.13, -2.04]]}], "infrared_active_frequencies_cm-1": [100, 104, 128, 157, 165, 173, 180, 193, 200, 212, 235, 260, 274, 295, 301, 310, 315, 325, 338, 358, 405, 414, 437, 456, 660, 672, 798, 805, 834, 848, 899], "permittivity_that_each_adds": [0.0, 0.03, 0.0, 0.67, 0.0, 0.5, 1.66, 0.14, 0.53, 1.35, 1.27, 0.01, 0.0, 0.04, 0.0, 0.09, 0.0, 0.01, 0.25, 0.07, 0.01, 0.1, 0.02, 0.0, 0.49, 0.54, 0.11, 0.42, 0.1, 0.08, 0.03], "other_optical_frequencies_cm-1": [105, 109, 111, 117, 129, 133, 141, 157, 165, 176, 190, 206, 216, 235, 235, 239, 255, 259, 277, 279, 288, 299, 320, 321, 339, 342, 386, 386, 399, 401, 438, 454, 463, 464, 489, 651, 708, 782, 797, 799, 820, 822, 860, 864], "highest_polar_longitudinal_frequency_cm-1": 929}, "ground_state": {"method": "r²SCAN", "program": "dft", "energy_above_hull_meV_per_atom": 0, "magnetic_order": "none"}, "notes_on_the_results": {"notes": ["Of the 8.53 that the ions add to the mean permittivity, 1.66 comes from the vibration at 180 cm⁻¹ (kinetic energy 80% Zn and 17% O), 1.35 from that at 212 cm⁻¹ (56% Zn, 27% O and 17% V) and 1.27 from that at 235 cm⁻¹ (62% Zn and 32% O). The lowest vibration that adds 0.1 or more is at 157 cm⁻¹ (61% Zn, 22% O and 17% V), and adds 0.67. The polar vibrations' mean frequency, weighted by what each adds and taken over inverse squares, is 221 cm⁻¹.", "The lowest optical vibration's kinetic energy is 95% Zn, and the highest one's 75% O and 25% V.", "The structure's symmetry forbids piezoelectricity."]}, "run_times": {"this_property": ["r²SCAN DFPT Γ-point phonons, permittivity and Born charges with their ground state (26 atoms, 45 k-points): 19 min on 16 vCPUs (Intel Xeon)."]}}